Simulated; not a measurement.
{"formula": "LaPdBi", "space_group": "F-43m", "property": "the elastic constants, and the bulk, shear and Young's moduli", "method": {"name": "small strains, starting from the crystal as relaxed in vdW-DF-cx", "program": "VASP 6.6.1", "run_in": "vdW-DF-cx", "as_run": ["VASP strained the relaxed crystal, in vdW-DF-cx."], "in_general": "The cell is strained slightly along each independent direction, its atoms are relaxed, and the elastic constants are read from the stresses, in the ground state's own method and magnetic order. The moduli are Hill's means for a dense polycrystal at 0 K. They say how a perfect crystal gives at first, and nothing of when it yields or breaks. Our DFT code, VASP or ABINIT gives the forces and stresses, and our own scripts fit the constants to them. Outside our DFT code they also relax the atoms, and they correct VASP's stress for its cutoff."}, "notes": ["VASP strained the relaxed crystal, in vdW-DF-cx."], "structure": {"cell": {"a": 6.855}, "sites": [["La", "4a", 0, 0, 0], ["Pd", "4c", 0.25, 0.25, 0.25], ["Bi", "4b", 0.5, 0.5, 0.5]], "relaxed_in": "vdW-DF-cx", "starting_structure": "a calculated one from the Materials Project"}, "values": {"bulk_modulus_in_GPa": 80, "shear_modulus_in_GPa": 36, "Young's_modulus_in_GPa": 93}, "notes_on_the_results": {"notes": ["Elastic constants in GPa (atoms relaxed under strains of about 1%): C₁₁ = 140, C₁₂ = 49.4, C₄₄ = 30.2.", "A polycrystal, by Hill's mean: bulk modulus 79.7 GPa, shear modulus 35.6 GPa, Young's modulus 92.9 GPa, Poisson's ratio 0.31."]}, "run_times": {"this_calculation": ["The learned potential PET-OMat, finite-difference Hessian to precondition DFT's relaxation, 2 runs (3 atoms): 9 to 12 s each on 4 vCPUs (Intel Xeon).", "VASP, vdW-DF-cx relaxation in a fixed cell for the elastic constants, 2 runs (3 atoms, 15×15×15 k-mesh, 2 steps): 6.0 to 6.2 min each on 16 vCPUs.", "Together these used 3.3 vCPU-hours."]}}